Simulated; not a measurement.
{"subject": "Diffusion of one Ir adatom on Ni(111)", "series": ["Adatoms on Ni(111), in which the adatom changes", "Ir adatoms on metals' close-packed faces, in which the substrate's metal changes"], "substrate": "The cell has Ni₆₄ and one adatom, in 10.05 × 10.05 Å at 60°, and is 22.0 Å high. It was cut from the fcc crystal (a = 3.554 Å in RPBE), with close-packed rows along x, and its lowest 32 atoms are held. In RPBE the slab's moments of over 0.3 μB are all parallel. The clean slab was relaxed in each semilocal method, also from one random shake, which found nothing lower by over 0.02 eV. No other reconstruction was tried, whatever the real face does.", "method": {"RPBE": "Plane-wave PAW in the DFT code, with a cutoff of 420 eV (the middle of a smooth one), 3 × 3 k-points centred on Γ, Gaussian smearing of 0.15 eV extrapolated to zero, and a dipole correction. Spin is collinear, with a free moment. Each site and saddle is converged to 0.03 eV/Å on DFT's own forces, and each saddle's DFT curvature along its path is negative or nearly zero, unless a doubt says otherwise. Forces had an SCF tolerance of 1e-6 eV an atom, which is looser than the default. Each energy had the default, and the program's search for lower electronic states. In a magnetic slab that search keeps the order of the slab's moments.", "r²SCAN+rVV10": "Converged in the same way at its own lattice constant (-2.5%), with a cutoff of 570 eV. Its points began at RPBE's, and it had no search of its own for other sites or paths.", "search": "The learned potential PET-OMat-S v1.0.0, corrected to this case's 11 RPBE points, proposed the structures. From 6 unlike places it found 2 sites and traced 1 path between sites, and 4 exchanges with one surface atom, of which DFT followed the lowest if it came within about 0.6 eV of the hops. Every energy here is DFT's, but which sites a saddle joins, and the stability of each point in other directions, rest on that corrected potential. An exchange that DFT didn't follow can still end far below the adatom's lowest site.", "left_out": "The energies have no zero-point or thermal part, and no spin–orbit coupling. The cell is neutral, and the surface has no defects but those named."}, "known_errors": ["Against 87 measured barriers on flat faces, mostly of metals, r²SCAN+rVV10's median error is 26% (0.08 eV), more often too high than too low, which misses our mark of 20%. Between cases that share an adatom or a substrate and differ by over 0.1 eV, it has the right order in 169 of 186 pairs, with a mean error of 47% of the mean difference. The measurements have errors too, and those of different laboratories sometimes differ severalfold. On the 67 that all three have, the median errors are 25% in r²SCAN+rVV10, 26% in PBEsol and 19% in RPBE.", "Against 26 measured adsorption energies of metal atoms, nearly all on metals, r²SCAN+rVV10's median error is 26% (0.53 eV; always guessing the measured median gives 15%), and it binds too strongly in 21. That misses our mark of 10%.", "A harder search from other starts, begun on another potential, was made for 24 random cases of this sort. It changed none of 31 barriers by over 0.03 eV, and 2 more had a value in only one of the searches. Rearranged structures are only met by chance, and it met one over 0.1 eV below the usual search's lowest in 1 of those cases. In one its lowest site was 1.6 eV (20%) higher.", "In 15 random cases on flat metals, two more layers with a finer k-mesh and more vacuum changed barriers by a mean of 0.01 eV (2% of their mean size) and at most 0.03 eV, and adsorption energies by a mean of 0.04 eV (1% or less of their mean size) and at most 0.14 eV. In 1 case the larger cell gave no barrier. In one more the two cells' lowest sites were unlike structures, 2.8 eV apart.", "In 11 random cases on flat metals, a wider cell changed barriers by a mean of 0.01 eV (3% of their mean size) and at most 0.07 eV, and adsorption energies by a mean of 0.04 eV (1% of their mean size) and at most 0.11 eV. In one more the two cells' lowest sites were unlike structures, 1.1 eV apart."], "meanings": "An adsorption energy is from the clean slab and the free atom, and is negative where the atom binds. A barrier for hopping is the highest saddle on the lowest route that was found from the adatom's lowest site to a copy of it, less that site's energy. A structure counts as rearranged, and not as a site, if an atom of the slab has left its place, or if the adatom lies over 2 Å below where it would touch the slab from above (by covalent radii).", "energies_eV": {"barrier for hopping, in the easiest direction": {"RPBE": 0.055, "r²SCAN+rVV10": 0.067}, "adsorption energy": {"RPBE": -4.507, "r²SCAN+rVV10": -5.223}}, "rates_per_second": {"about": "At 25, 100, 250 and 400 °C, for crossing one copy of that saddle from the site that its barrier counts from, by transition-state theory with no tunnelling or recrossing. Every method takes RPBE's prefactors, which treat the adatom alone, on a held slab, as a quantum harmonic oscillator. The prefactors haven't been checked against measurements, and an error of 0.1 eV in a barrier changes a rate 49-fold at 25 °C and 5.6-fold at 400 °C.", "hopping, in the easiest direction": {"prefactor": "1.9e12, 1.9e12, 1.9e12, 1.9e12 (from vibrations of 2.3, 2.3 and 4.5 THz at the site, and 2.9 and 4.5 THz across the saddle)", "RPBE": "2.2e11, 3.4e11, 5.5e11, 7.3e11", "r²SCAN+rVV10": "1.4e11, 2.3e11, 4.2e11, 5.9e11"}}, "routes_in_RPBE": {"barrier for hopping, in the easiest direction": "Routes of this height span the whole plane. On the corrected potential one of them has 2 moves, of 1.5 and 1.5 Å, and advances by (-2.5, 0.0) Å."}, "sites_and_saddles_in_RPBE": {"lowest site": {"place": "an hcp hollow (above an atom of the second layer)", "nearest_neighbours_A": "3 Ni at 2.34", "height_over_the_clean_slab's_outermost_atom_A": 1.81, "most_displaced_atom_of_the_slab": "Ni, by 0.11 Å", "adatom's_Bader_charge_e": -0.31, "adatom's_Hirshfeld_moment_muB_along_the_top_layer's": 1.59, "change_in_the_work_function_eV": -0.29, "atoms_around_the_adatom_A": "Ir 0.00 0.00 0.00; Ni 0.00 -1.55 -1.76; Ni 1.34 0.77 -1.76; Ni -1.34 0.77 -1.76; Ni 0.00 2.92 -1.78; Ni -2.52 -1.46 -1.78; Ni 2.53 -1.46 -1.78; Ni 0.00 0.00 -3.83"}, "saddle of the hop": {"energy_over_the_lowest_site_eV": 0.055, "place": "0.2 Å from a bridge", "nearest_neighbours_A": "2 Ni at 2.31, 1 Ni at 2.52", "height_over_the_clean_slab's_outermost_atom_A": 1.79, "most_displaced_atom_of_the_slab": "Ni, by 0.18 Å", "adatom's_Bader_charge_e": -0.32, "adatom's_Hirshfeld_moment_muB_along_the_top_layer's": 1.52, "change_in_the_work_function_eV": -0.28, "adatom's_rough_share_of_the_motion_along_the_path": 0.82, "atoms_around_the_adatom_A": "Ir 0.00 0.00 0.00; Ni 1.42 -0.18 -1.81; Ni -1.41 -0.18 -1.82; Ni 0.00 1.93 -1.61; Ni 0.00 -2.27 -1.64; Ni -2.55 2.02 -1.78; Ni 2.55 2.02 -1.78; Ni -2.55 -2.38 -1.79; Ni 2.55 -2.38 -1.79; Ni 0.00 -0.91 -3.81"}, "other site 1": {"energy_over_the_lowest_site_eV": 0.007, "place": "an fcc hollow (above no atom of the second layer)", "nearest_neighbours_A": "3 Ni at 2.34", "height_over_the_clean_slab's_outermost_atom_A": 1.83, "most_displaced_atom_of_the_slab": "Ni, by 0.11 Å", "adatom's_Bader_charge_e": -0.31, "adatom's_Hirshfeld_moment_muB_along_the_top_layer's": 1.55, "change_in_the_work_function_eV": -0.29, "atoms_around_the_adatom_A": "Ir 0.00 0.00 0.00; Ni 1.33 -0.77 -1.77; Ni -1.33 -0.77 -1.77; Ni 0.00 1.54 -1.77; Ni 0.00 -2.92 -1.81; Ni 2.53 1.46 -1.81; Ni -2.53 1.46 -1.81; Ni 0.00 -1.44 -3.85; Ni -1.25 0.72 -3.85; Ni 1.25 0.72 -3.85"}}, "clean_surface": {"work_function_eV": {"RPBE": 4.86, "r²SCAN+rVV10": 4.98}, "top_layer's_d_band_centre_from_the_Fermi_level_eV": {"RPBE": {"Ni": -1.41}}, "largest_Hirshfeld_moment_of_an_atom_muB": {"RPBE": 0.71, "r²SCAN+rVV10": 0.84}}, "free_atom": {"moment_muB": {"RPBE": 3.0, "r²SCAN+rVV10": 3.0}}, "run_times": ["r²SCAN+rVV10 relaxation of a bulk metal in the DFT code (1 atoms): 9 s on 8 vCPUs (AMD EPYC).", "r²SCAN+rVV10 relaxation of a clean slab (64 atoms): 390 s on 16 vCPUs (AMD EPYC).", "RPBE relaxation of a bulk metal in the DFT code (1 atoms): 8 s on 8 vCPUs (AMD EPYC).", "RPBE relaxation of a clean slab, 2 runs (64 atoms): 31 to 157 s each on 16 vCPUs (AMD EPYC).", "search for sites and paths on the learned potential PET-OMat-S v1.0.0 (65 atoms): 89 s on 8 vCPUs (AMD EPYC).", "RPBE single points that steer the search in the DFT code, 2 runs (65 atoms): 132 to 245 s each on 16 vCPUs (Intel Xeon).", "search for sites and paths on the learned potential PET-OMat-S v1.0.0, corrected to the DFT points so far, 2 runs (65 atoms): 118 to 138 s each on 8 vCPUs (AMD EPYC).", "RPBE points that settle a minimum, and its search for lower states, in the DFT code, 2 runs (65 atoms): 272 to 368 s each on 16 vCPUs (AMD EPYC, Intel Xeon 6975P-C).", "RPBE points that settle a saddle, and its search for lower states, in the DFT code (65 atoms): 359 s on 16 vCPUs (Intel Xeon).", "RPBE single point of a clean slab, with the search for lower states, in the DFT code (64 atoms): 146 s on 16 vCPUs (AMD EPYC).", "RPBE states of a free atom in the DFT code (1 atoms): 49 s on 8 vCPUs (AMD EPYC).", "RPBE single points for the adatom's vibrations in the DFT code, 2 runs (65 atoms): 372 to 467 s each on 16 vCPUs (Intel Xeon, Intel Xeon 6975P-C).", "r²SCAN+rVV10 single point of a clean slab, with the search for lower states, in the DFT code (64 atoms): 671 s on 16 vCPUs (Intel Xeon 6975P-C).", "r²SCAN+rVV10 states of a free atom in the DFT code (1 atoms): 242 s on 8 vCPUs (AMD EPYC).", "r²SCAN+rVV10 points that settle a minimum, and its search for lower states, in the DFT code, 2 runs (65 atoms): 561 to 1,539 s each on 16 vCPUs (AMD EPYC, Intel Xeon).", "r²SCAN+rVV10 points that settle a saddle, and its search for lower states, in the DFT code (65 atoms): 1,007 s on 16 vCPUs (Intel Xeon)."]}